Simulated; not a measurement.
{"formula": "HoCrTeO6", "space_group": "P-31c", "property": "band gap", "method": {"name": "HSE06, without phonons or spin–orbit coupling, but for the values that name the coupling", "program": "our DFT code", "known_error": "In our tests on 44 magnetic insulators of 3d metals, HSE06 missed the measured gap, mostly an edge of absorption, by 0.7 eV on average, and was usually too wide."}, "notes": ["Whether the gap is direct is judged in the zone of the magnetic cell, which is twice as large as the crystal's primitive cell and folds its bands.", "Real 4f levels can lie within the gap, and absorb light below it.", "Excitations within a partly filled d shell can absorb light far below this gap.", "That is with the moments along c, and is only an estimate, since a magnet's band edges may be other states in the two methods.", "The remaining notes are on the crystal's structure and ground state.", "Ho is calculated as trivalent, with its 4f electrons held in the core, so their moment and levels are left out. Its PAW file is pslibrary's, regenerated with an added f projector that was set by agreement with VASP.", "The ground state's values with spin–orbit coupling are our DFT code's without it, plus the changes that VASP finds in r²SCAN+U, since our DFT code can't add it with our PAW files that hold 4f electrons in the core.", "r²SCAN+U can choose the wrong magnetic order, or give one to a crystal that really has none."], "caution": "The crystal's structure or ground state is in some doubt; see the notes after the results.", "values": {"band_gap_eV": 4.48, "gap_type": "indirect", "least_direct_gap_eV": 4.67, "band_gap_with_spin_orbit_eV": 4.48, "sizes_of_the_largest_moments_within_atomic_spheres_μB": {"Cr": 2.45}}, "structure": {"cell": {"a": 5.113, "c": 9.656}, "sites": [["Ho", "2b", 0, 0, 0], ["Cr", "2c", "1/3", "2/3", 0.25], ["Te", "2d", "2/3", "1/3", 0.25], ["O", "12i", 0.009, 0.3642, 0.6395]], "relaxed_in": "r²SCAN+U (U = 1 eV on Cr)", "starting_structure": "a calculated one from the Materials Project"}, "ground_state": {"method": "r²SCAN+U", "program": "our DFT code", "energy_above_hull_meV_per_atom": 0, "band_gap_eV": 3.19, "band_gap_with_spin_orbit_eV": 3.19, "magnetic_order_without_4f_moments": "antiferromagnetic"}, "notes_on_the_results": {"notes": ["Spin–orbit coupling doesn't change the gap in VASP's r²SCAN+U on this structure, and so is taken not to change HSE06's.", "The remaining notes are on the crystal's structure and ground state.", "Learned potentials relaxed some other structures of this formula and put them higher, and DFT didn't calculate them, so one may still be lower."]}, "run_times": {"this_property": ["Our DFT code, HSE06 single point with band energies (36 atoms, 18 k-points, bands at 6 k-points, spin-polarised): 15 min on 16 vCPUs (AMD EPYC)."]}}